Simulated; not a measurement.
{"formula": "La2Mg4PdCu", "space_group": "Amm2", "property": "plasma frequency and Fermi velocity", "method": {"name": "r²SCAN", "program": "Our DFT code and BoltzTraP2 26.3.1", "known_error": "In our tests on 28 metals, its plasma frequencies missed the measured ones by 13% in the median and were mostly too high, most of all in the magnets Fe and FeSn, at 1.7 and 2.6 times the measured."}, "notes": ["BoltzTraP2 interpolated the bands from 1328 irreducible k-points. The sums over the Fermi surface are at 300 K, without spin–orbit coupling. The plasma frequency is Drude's, unscreened. All electrons are taken to have one mean free path λ, which isn't calculated. Correlations that make electrons heavier are left out."], "structure": {"cell": {"a": 8.254, "b": 4.426, "c": 10.346}, "sites": [["La", "2a", 0, 0, 0], ["La", "2b", 0.5, 0, 0.1137], ["Mg", "4c", 0.1962, 0, 0.7121], ["Mg", "4c", 0.3056, 0, 0.4031], ["Pd", "2a", 0, 0, 0.28], ["Cu", "2b", 0.5, 0, 0.827]], "relaxed_in": "r²SCAN", "starting_structure": "a calculated one from the Open Quantum Materials Database"}, "values": {"plasma_frequency_eV": 3.04, "rms_fermi_velocity_1e5_m_per_s": 4.21, "resistivity_times_mean_free_path_1e-16_ohm_m2": 23.9, "lowest_plasma_frequency_eV": 2.45, "highest_plasma_frequency_eV": 3.9, "resistivity_times_mean_free_path_along_best_axis_1e-16_ohm_m2": 15.2, "resistivity_times_mean_free_path_along_worst_axis_1e-16_ohm_m2": 34.8}, "ground_state": {"method": "r²SCAN", "program": "our DFT code", "energy_above_hull_meV_per_atom": 0, "magnetic_order": "none"}, "repeats": [{"of": "a sum over the Fermi surface", "report": ["Fermi surface at 300 K, on the structure that our DFT code relaxed, by BoltzTraP2 on VASP's bands in r²SCAN without spin–orbit coupling.", "The plasma frequency is 3.91 eV along b, 2.56 along a and 2.45 along c, with a root mean square of 3.05. The root-mean-square velocity is 4.22 × 10⁵ m/s. On its own k-mesh and at 300 K, this sum has 0.47 states per eV and atom at the Fermi level.", "With one mean free path for all electrons, the resistivity times that path is 15.2 × 10⁻¹⁶ Ω m² along b, 32.1 along a and 34.8 along c, with a harmonic mean of 23.8.", "Each run chooses its own uniform k-mesh, which here has 8,640 points, so part of any difference from another run may be the mesh's."], "run_times": {"this_calculation": ["BoltzTraP2, band interpolation and Boltzmann transport, 4 runs (8 atoms, 6 bands): from 3 s (200 irreducible k-points) to 10 s (1,328 irreducible k-points) on 4 vCPUs (AMD EPYC), summing to 22 s."]}}], "notes_on_the_results": {"notes": ["The plasma frequency is 3.90 eV along b, 2.55 along a and 2.45 along c, with a root mean square of 3.04. On their own k-mesh, these sums have 0.47 states per eV and atom at the Fermi level.", "The resistivity times λ is 15.2 × 10⁻¹⁶ Ω m² along b, 32.1 along a and 34.8 along c, with a harmonic mean of 23.9."]}, "run_times": {"this_property": ["Our DFT code, r²SCAN single point with band energies (8 atoms, 240 k-points, bands at 88 k-points): 40 s on 4 vCPUs (AMD EPYC).", "Our DFT code, r²SCAN single point with band energies, 6 runs (8 atoms, 240 k-points): from 15 s (bands at 200 k-points) to 48 s (bands at 1,328 k-points) on 16 vCPUs (AMD EPYC), summing to 2.5 min.", "BoltzTraP2, band interpolation and Boltzmann transport, 4 runs (8 atoms, 6 bands): from 3 s (88 irreducible k-points) to 10 s (1,328 irreducible k-points) on 4 vCPUs (Intel Xeon), summing to 19 s.", "Together these used 45 vCPU-minutes."]}}